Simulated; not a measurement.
{"formula": "In5Cl9", "space_group": "R-3c", "property": "Bader charges", "method": {"name": "r²SCAN+rVV10, with Bader's analysis of the density", "program": "our DFT code", "known_error": "In our tests on over 100 crystals, our DFT code's and VASP's mean charges of an element differed by 0.01 e in the median, and by about 0.3 e at most, in perchlorates, where our DFT code's match a calculation with all the electrons."}, "notes": ["Sites are numbered by element in the order of the structure's list, and are given only where an element's atoms differ by 0.05 e or more.", "A Bader charge is not an oxidation state: in a salt it's usually smaller, and in an alloy it also counts how the atoms share the space.", "Our own script averages the atoms' charges, and gives any maximum of the density on a bond between two like atoms of a non-metal or metalloid to those atoms.", "The remaining notes are on the crystal's structure and ground state.", "The gap of a halide in r²SCAN+rVV10 is typically 25 to 35% too narrow, by our tests."], "structure": {"cell": {"a": 12.248, "c": 17.315}, "sites": [["In", "12c", 0, 0, 0.1465], ["In", "18e", 0.3216, 0, 0.25], ["Cl", "18e", 0.8414, 0, 0.25], ["Cl", "36f", 0.0101, 0.1835, 0.4144]], "relaxed_in": "r²SCAN+rVV10", "starting_structure": "a measured one from the Crystallography Open Database"}, "values": {"mean_charges_e": {"In": 1.2, "Cl": -0.67}, "charges_of_unlike_sites_e": {"In1": 1.72, "In2": 0.85}, "mean_basin_volumes_Å3": {"In": 23.7, "Cl": 28.5}}, "ground_state": {"method": "r²SCAN+rVV10", "program": "our DFT code", "energy_above_hull_meV_per_atom": 19, "magnetic_order": "none"}, "run_times": {"this_property": ["Our DFT code, r²SCAN+rVV10 single point with Bader charges (28 atoms, 54 k-points): 25 s on 16 vCPUs (AMD EPYC)."]}}